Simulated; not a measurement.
{"formula": "Ca2TiO4", "space_group": "Pnma", "property": "doping limits", "method": {"name": "r²SCAN supercells of the charged native defects, at one k-point, corrected for their size, and set against HSE06's band edges", "program": "VASP 6.6.1, with our DFT code for the band edges and the permittivity, and pydefect 0.10.1 for the correction", "known_error": "Where two crystals' limits differed by 0.75 eV or more, the one with the lower value had reached the higher measured carrier density in 26 of 26 p-type pairs, mostly against three oxides, and 36 of 47 n-type ones, and in wide gaps the limits can be too hopeful by 0.7 eV or more."}, "notes": ["The limits are from vacancies of Ca, Ti and O; the vacancy of a whole TiO₄ ion; interstitial Ca, Ti and O; the antisites O on Ca, O on Ti, Ca on O, Ti on O, Ti on Ca and Ca on Ti. Net charges are in brackets, with any spin. With its electrons paired, each is taken at its usual charges, or, if it has none, at growing charges of both signs, up to one that is too great for it, and beyond 4 only as far as its ions' full charges lead. Unpaired electrons are tried where one of those states has a level for them. A listed state needn't be the defect's stable one anywhere in the gap, and at a high charge may include carriers that the host traps beside it. No molecular ion was calculated as an interstitial. The supercell has 112 atoms, and its images lie 12.7 Å apart. There, at one mean-value k-point, away from Γ, VASP relaxed 110 defect structures with PBEsol, and then, with r²SCAN, each defect's best at each charge that it held. A relaxation stops, often at its first step in the second functional, once it is predicted to gain under 4 meV more in the first or 8 meV in the second, and that gain is counted. One that runs out of steps may have up to 50 meV left. The size correction (after Kumagai and Oba) uses a static permittivity of 8.2 to 8.6 by axis.", "A limit is the Fermi level at which the first of these native defects costs nothing, and says nothing of whether a dopant dissolves or is shallow.", "Aligned by the mean electrostatic potential, HSE06's valence-band top lies 0.69 eV below r²SCAN's, and its conduction-band bottom 0.40 eV above r²SCAN's, whose gap is 4.74 eV with the supercell's settings. HSE06 can make a gap this wide too narrow, and both limits too hopeful. In our tests the limits were up to 0.7 eV too hopeful in main-group oxides and nitrides, and the gaps fell shortest in salts, while those of titanates and a tantalate were about right. The chemical potentials are bounded by the crystal's competing phases, calculated in our DFT code with r²SCAN at 0 K, and by O₂ at 1000 K and 1 bar, with free energies from CODATA and the NIST-JANAF tables. Any lower form of its own formula is ignored.", "The remaining notes are on the crystal's structure and ground state.", "In a wide-gap oxide of Ti, V, Nb, Ta, Mo or W, the gap in r²SCAN is typically 0 to 15% below the measured edge of absorption, by our tests."], "caution": "Some of these results are doubtful; see the notes after them.", "structure": {"cell": {"a": 11.356, "b": 6.754, "c": 5.39}, "sites": [["Ca", "4a", 0, 0, 0], ["Ca", "4c", 0.2223, 0.25, 0.4929], ["Ti", "4c", 0.4038, 0.25, 0.9351], ["O", "4c", 0.0479, 0.25, 0.7152], ["O", "4c", 0.4071, 0.25, 0.2755], ["O", "8d", 0.1633, 0.5397, 0.2802]], "relaxed_in": "r²SCAN", "starting_structure": "a guess, made by putting other elements into another crystal's structure, and relaxing or resizing it with learned potentials"}, "values": {"host_band_gap_eV": 5.83, "p_type_limit_above_valence_band_eV": 1.06, "n_type_limit_below_conduction_band_eV": -0.03, "growth_for_these_limits": "the best for each doping", "are_only_lower_bounds": true}, "ground_state": {"method": "r²SCAN", "program": "our DFT code", "energy_above_hull_meV_per_atom": 0, "magnetic_order": "none"}, "notes_on_the_results": {"notes": ["p-type limit: 1.06 eV, counted from the valence-band top into the gap. With the Fermi level there, Ti on Ca (2+) costs nothing. This is in the growth that favours p-type doping most, with chemical potentials, counted from the elements at 0 K, of −5.34 eV for Ca, −8.63 eV for Ti and −1.10 eV for O, in equilibrium with O₂ gas at 1000 K and 1 bar and solid CaO from the Materials Project.", "In that growth, with the Fermi level at the valence-band top, the formation energies, in the order in which the donors would pin it, are −2.12 eV for Ti on Ca (2+), −1.99 eV for interstitial Ca (2+), −2.44 eV for interstitial Ti (4+), −1.22 eV for the O vacancy (2+), −2.01 eV for Ca on O (4+), −1.81 eV for the TiO₄ vacancy (4+), −1.26 eV for Ti on O (6+), −0.10 eV for interstitial Ti (3+, spin 1/2), 0.31 eV for Ti on O (5+, spin 1/2), 0.35 eV for the TiO₄ vacancy (3+, spin 1/2), 0.84 eV for Ca on O (3+, spin 1/2), 2.93 eV for Ti on O (4+), 0.89 eV for Ti on Ca (+, spin 1/2), 5.44 eV for Ti on O (3+, spin 1/2), 1.82 eV for the O vacancy (+, spin 1/2), 3.75 eV for Ca on O (2+), 2.52 eV for interstitial Ca (+, spin 1/2), 5.56 eV for O on Ti (2+), 6.68 eV for O on Ca (2+), 9.09 eV for Ti on O (2+), 5.02 eV for O on Ti (+, spin 1/2), 8.23 eV for Ca on O (+, spin 1/2) and 12.82 eV for Ti on O (+, spin 3/2). Where a defect costs more at a greater charge, by these energies it never takes that charge with the Fermi level in the gap. Ti on Ca (2+) has 6 O at 1.99 to 2.04 Å, where Ca had 6 O at 2.33 to 2.41 Å.", "n-type limit: −0.03 eV, counted from the conduction-band bottom into the gap, and so inside the band. Only with the Fermi level there would interstitial O (2−) cost nothing. In a gap this wide, the error in that edge leaves it open whether n-type doping is hindered. This is in the growth that favours n-type doping most, with chemical potentials, counted from the elements at 0 K, of −1.22 eV for Ca, −0.39 eV for Ti and −5.22 eV for O, in equilibrium with solid CaO from the Materials Project and solid TiO from the Materials Project.", "In that growth, with the Fermi level at the conduction-band bottom, the formation energies, in the order in which the acceptors would pin it, are 0.06 eV for interstitial O (2−), 0.31 eV for the Ca vacancy (2−), 0.88 eV for Ca on Ti (2−), 2.48 eV for O on Ca (4−), 5.21 eV for O on Ti (6−), 3.48 eV for the Ti vacancy (4−), 6.57 eV for O on Ti (5−, spin 1/2), 4.43 eV for O on Ca (3−, spin 1/2), 7.13 eV for O on Ti (4−), 5.01 eV for Ti on O (2−, spin 1), 2.95 eV for interstitial O (−, spin 1/2), 5.98 eV for O on Ca (2−), 6.03 eV for Ca on O (2−), 9.67 eV for O on Ti (3−, spin 1/2), 4.44 eV for Ca on Ti (−, spin 1/2), 4.46 eV for the Ca vacancy (−, spin 1/2), 4.65 eV for Ti on O (−, spin 3/2), 5.20 eV for Ca on O (−, spin 1/2), 12.33 eV for O on Ti (2−), 9.73 eV for O on Ca (−, spin 1/2) and 15.06 eV for O on Ti (−, spin 1/2). Where a defect costs more at a greater charge, by these energies it never takes that charge with the Fermi level in the gap. For the Ti vacancy (3−) and a lower form of O on Ti (6−) there is only a rough estimate from PBEsol, by which each would pin the Fermi level later. Interstitial O (2−) has 1 Ti at 1.90 Å and 3 Ca at 2.30 to 2.42 Å.", "O on Ca (4+), O on Ca (+), O on Ca (3+), O on Ti (4+) and O on Ti (3+) are left out, since each doesn't hold that charge here, and takes electrons from the valence band or from distant atoms. Ca on O (4−), Ca on O (3−), Ti on O (4−) and Ti on O (3−) are left out, since each doesn't hold that charge here, and gives electrons to the conduction band or to distant atoms. Whether a defect holds a charge was tested only in PBEsol or r²SCAN, so a state that is left out might be held with the Fermi level between r²SCAN's band edge and HSE06's. The n-type limit lies beyond r²SCAN's own band edge, so such a state could pin the Fermi level sooner. A hole or an electron in a wide orbital that is made of a band's own states is taken to move with that band's edge from r²SCAN to HSE06. The formation energies above include that change, which is 0.79 eV for Ca on O (2−) and 0.40 eV for Ca on O (−, spin 1/2).", "A self-trapped electron in the perfect crystal, which isn't counted here, costs nothing with the Fermi level 0.63 eV below the conduction-band bottom, so by this method it pins the Fermi level there first."]}, "run_times": {"this_property": ["Our DFT code, r²SCAN single point (28 atoms, 24 k-points): 15 s on 4 vCPUs (AMD EPYC).", "Our DFT code, HSE06 single point (28 atoms, 18 k-points): 84 s on 16 vCPUs (AMD EPYC).", "Our DFT code, r²SCAN single point with band energies (28 atoms, 64 k-points, bands at 4 k-points): 12 s on 16 vCPUs (AMD EPYC).", "Our DFT code, r²SCAN DFPT Γ-point phonons, permittivity and Born charges with their ground state (28 atoms, 24 k-points, further k-points of its own for the field's response): 58 s on 16 vCPUs (AMD EPYC).", "pydefect, finite-size charge corrections, 160 runs: 2 to 3 s each on 4 vCPUs (AMD EPYC), summing to 6.9 min.", "Its runs, timed or not, include those on the perfect crystal, and any on an element, but not those behind its hull of competing phases."]}}